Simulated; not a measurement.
{"formula": "ZrSnF6", "space_group": "Cmme", "property": "spin–orbit splittings at the band edges", "method": {"name": "r²SCAN with spin–orbit coupling", "program": "dft", "known_error": "In our tests on 11 semiconductors with no atom heavier than tellurium, r²SCAN's split-off energies were typically 5% under the measured ones (in Carrier and Wei, arXiv:cond-mat/0403409), while its gaps are usually too narrow, and its spin splittings have had only one test against measurement (Sakano et al., arXiv:1205.3005)."}, "notes": ["The bands, and so the gap, were made self-consistent with spin–orbit coupling, with no atom moved.", "The crystal has an inversion, which with time reversal keeps every level twofold, so no band's spins are split.", "Coordinates of k are in the reciprocal axes of the conventional cell.", "The remaining notes are on the crystal's structure and ground state.", "The gap of a halide in r²SCAN+rVV10 is typically 25 to 35% too narrow, by our tests."], "caution": "The crystal's structure or ground state is in some doubt; see the notes after the results.", "structure": {"cell": {"a": 7.385, "b": 11.405, "c": 5.23}, "sites": [["Zr", "4a", 0.25, 0, 0], ["Sn", "4g", 0, 0.25, 0.4847], ["F", "8m", 0, 0.0626, 0.8222], ["F", "16o", 0.1813, 0.1319, 0.2494]], "relaxed_in": "r²SCAN+rVV10", "starting_structure": "a guess, made by putting other elements into another crystal's structure, and relaxing or resizing it with learned potentials"}, "values": {"r²SCAN_gap_without_the_coupling_eV": 4.57, "r²SCAN_gap_with_the_coupling_eV": 4.52, "valence_top_at": "zone-boundary point k = (0, 1, 0.5)", "conduction_bottom_at": "zone-boundary point k = (0, 1, 0.5)", "valence_spin_splitting_meV": 0, "valence_spin_splitting_coefficient_α_eV_Å": 0, "conduction_spin_splitting_meV": 0, "conduction_spin_splitting_coefficient_α_eV_Å": 0}, "ground_state": {"method": "r²SCAN+rVV10", "program": "dft", "energy_above_hull_meV_per_atom": 7, "magnetic_order": "none"}, "notes_on_the_results": {"notes": ["Without the coupling, neither edge is a threefold level that lies clear of the other bands, so no split-off energy is given.", "The remaining notes are on the crystal's structure and ground state.", "The crystal lies 7 meV per atom above another structure of this formula, a measured one (COD 1567866) in space group P2/c."]}, "run_times": {"this_property": ["r²SCAN single point, 2 runs (16 atoms): 8 s (54 k-points) and 14 s (192 k-points) on 4 vCPUs (AMD EPYC).", "r²SCAN single point with band energies (16 atoms, 54 k-points, bands at 68 k-points): 8 s on 16 vCPUs (AMD EPYC).", "r²SCAN single point with band energies (16 atoms, 54 k-points, bands at 28 k-points): 14 s on 4 vCPUs (AMD EPYC).", "r²SCAN+SOC single point with band energies (16 atoms, 54 k-points, with a search for the band edges over many further k-points): 11 s on 16 vCPUs (AMD EPYC).", "Together these used 7.5 vCPU-minutes."]}}